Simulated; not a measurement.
{"formula": "NpPd2Si2", "space_group": "I4/mmm", "property": "Mössbauer parameters", "of": {"nucleus": "237Np"}, "method": {"name": "r²SCAN", "program": "dft", "known_error": "In our tests its isomer shifts missed 6 measured ones by 6 mm/s on average, of a range of 92."}, "notes": ["The parameters are for atoms at rest. They are calculated with harder PAW data than usual. Velocities are for the γ ray of 59.54 keV. The coupling is eQVzz, for the ground level's tabulated quadrupole moment Q of +3886 mb (Stone, IAEA, INDC(NDS)-0833, 2021).", "The isomer shift is against NpAl₂, from the density at the nucleus by a straight line that is fitted to the measured shifts of 6 sites. So few sites, of which only one is in a metal, make the known error itself unsure. The one of Np(VI) was missed by 16 mm/s when it was left out of the fit. We haven't compared this nucleus's calculated couplings with measured ones.", "Spin–orbit coupling is left out, which can move the gradients at and beside Np. In our tests it moved some heavy elements' by next to nothing, and Bi's in Bi₂Se₃ by over half.", "The gradients are those of the magnetic state, whose order, uneven filling of the orbitals or slight distortion can give a site a gradient or an asymmetry that the structure's symmetry forbids.", "The remaining notes are on the crystal's structure and ground state.", "A partly filled 5f shell has several states in r²SCAN, and a calculation can end in one that is up to 0.1 eV per atom above the lowest, with another gap and another ranking of the magnetic orders. In our tests, r²SCAN's volumes for metals with moments on uranium, plutonium or americium ran from 6% too small to 15% too large.", "The ground state's moments on neptunium are the spins alone, without the orbital moments that spin–orbit coupling brings. The real moments on neptunium, and their order, may be quite different, and in many such metals they vanish.", "DFT can miss strong correlation in the 5f bands of neptunium, so the real states at the Fermi level may be quite different.", "r²SCAN can give a metal moments that are too large, or that the real one lacks, and can choose the wrong order."], "caution": "The crystal's structure or ground state is in some doubt; see the notes after the results.", "values": {"sites": {"Np": {"isomer_shift_mm_per_s": 17, "quadrupole_coupling_mm_per_s": null}}}, "structure": {"cell": {"a": 4.161, "c": 10.06}, "sites": [["Np", "2a", 0, 0, 0], ["Pd", "4d", 0, 0.5, 0.25], ["Si", "4e", 0, 0, 0.3836]], "relaxed_in": "r²SCAN", "starting_structure": "a calculated one from the Materials Project"}, "ground_state": {"method": "r²SCAN", "program": "dft", "energy_above_hull_meV_per_atom": 0, "magnetic_order": "antiferromagnetic"}, "notes_on_the_results": {"notes": ["At Np the calculation gives a quadrupole coupling eQVzz of +9.30 mm/s, from Vzz = +4.75 at 82° to its shortest bond (to Si) and η = 0.26, with Vzz in 10²¹ V/m².", "No quadrupole coupling is given as a value, since the f shell may be partly filled, and this calculation can't be relied on for which of its orbitals are filled.", "No hyperfine field is given, since at Np it usually comes mostly from the 5f electrons' orbital moment, which needs spin–orbit coupling.", "The remaining notes are on the crystal's structure and ground state.", "Learned potentials relaxed some other structures of this formula and put them higher, and DFT didn't calculate them, so one may still be lower.", "In its magnetic order, a distortion strains the crystal by up to 0.7%, which is averaged out in the structure that is given."]}, "run_times": {"this_property": ["r²SCAN single point with electric field gradients, with its SCF unconverged, 2 runs (10 atoms, spin-polarised, 800 eV cutoff): 6.1 min (1,152 k-points) and 22 min (2,304 k-points) on 16 vCPUs (AMD EPYC).", "r²SCAN single point with electric field gradients, 2 runs (10 atoms, spin-polarised, 800 eV cutoff): 8.5 min (1,152 k-points) and 30 min (2,304 k-points) on 32 vCPUs.", "Together these used 28 vCPU-hours."]}}